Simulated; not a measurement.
{"formula": "Pd8Al2Bi", "space_group": "Cm", "property": "relaxed structure and formation energy", "method": {"name": "r²SCAN", "program": "dft", "known_error": "On alloys and other crystals with few anions or none in our tests, it missed measured formation enthalpies by 0.05 eV per atom and volumes by 1.5% on average. Its competing phases and elements may have used any of our builds. Put on one zero, their energies agreed within 0.13 meV per atom in nine of ten, but about one magnetic run in fifty ended in another state."}, "notes": ["A learned potential took the relaxation's first steps, and DFT finished it. No distortion of lower symmetry was looked for, except any that an order of spins or orbitals brings, so the crystal may be unstable against one.", "The values with spin–orbit coupling rest on a further run, with no atom moved. All the others leave it out. In our tests on four compounds of Pb, formation energies lay 0.12 eV per atom below measured enthalpies on average without the coupling, and 0.03 below with it.", "The hull is built from a list of measured and predicted phases of these elements, in the same method. Most of those were relaxed by a learned potential and then loosely by DFT, which in a few left the potential's cell as it was.", "In our tests the cohesive energies of 22 transition metals missed by 0.4 eV per atom on average, and a compound carries its elements' errors in proportion.", "Without spin–orbit coupling, which lowers free atoms of Tl, Pb, Bi and Po, the cohesive energy is too high.", "The states at the Fermi level are averaged over about 0.1 eV.", "A label such as Pd1 counts that element's sites, in the structure's order.", "The formation energy is relative to fcc Pd (ferromagnetic in r²SCAN, unlike the real metal; the moments lower that metal by about 10 meV per Pd atom), fcc Al and rhombohedral Bi.", "Our list of phases has no other structure of this formula, so none was compared."], "structure": {"cell": {"a": 7.478, "b": 12.9, "c": 4.341, "beta": 123.01}, "sites": [["Pd", "2a", 0, 0, 0], ["Pd", "2a", 0.2678, 0, 0.7339], ["Pd", "4b", 0.1333, 0.3674, 0.0666], ["Pd", "4b", 0.3006, 0.1621, 0.231], ["Pd", "4b", 0.3526, 0.296, 0.7767], ["Al", "4b", 0.0492, 0.1634, 0.4707], ["Bi", "2a", 0.5773, 0, 0.5145]], "relaxed_in": "r²SCAN", "before_relaxation": {"source": "a calculated one from the Alexandria database", "space_group": "Cm", "cell": {"a": 7.52, "b": 13.097, "c": 4.403, "beta": 123.73}, "sites": [["Pd", "2a", 0, 0, 0], ["Pd", "2a", 0.2628, 0, 0.7361], ["Pd", "4b", 0.1294, 0.3684, 0.0663], ["Pd", "4b", 0.3008, 0.1636, 0.2366], ["Pd", "4b", 0.3484, 0.2965, 0.7779], ["Al", "4b", 0.0465, 0.1629, 0.474], ["Bi", "2a", 0.5741, 0, 0.5153]]}}, "values": {"formation_energy_eV_per_atom": -0.472, "energy_above_hull_meV_per_atom": 80, "cohesive_energy_eV_per_atom": 4.31, "band_gap_eV": 0.0, "states_at_fermi_level_per_eV_per_atom": 0.41, "unenhanced_sommerfeld_coefficient_mJ_per_K2_per_mol_of_atoms": 0.97, "density_g_per_cm3": 10.54, "volume_Å3_per_atom": 15.96, "magnetic_order": "none", "formation_energy_with_spin_orbit_eV_per_atom": -0.45, "band_gap_with_spin_orbit_eV": 0.0, "states_at_fermi_level_with_spin_orbit_per_eV_per_atom": 0.42, "dimensions_of_bonding": 3, "is_polar": true, "nearest_neighbours_Å": {"Pd–Al": 2.52, "Pd–Bi": 2.68}, "neighbours": {"Pd1": "1 Bi at 2.68 Å, 8 Pd (6 at 2.68 to 2.82 and 2 at 3.38 Å) and 2 Al at 2.82 Å [2 more Al at 3.28 Å]", "Pd2": "2 Al at 2.53 Å, 8 Pd at 2.68 to 3.13 Å and 2 Bi at 2.88 and 2.94 Å [distorted cuboctahedron]", "Pd3": "1 Al at 2.64 Å, 9 Pd at 2.71 to 3.42 Å and 2 Bi at 2.78 and 2.79 Å [2 more Al at 3.41 to 3.50 Å]", "Pd4": "3 Al (1 at 2.60, 1 at 2.74 and 1 at 2.77 Å), 1 Bi at 2.72 Å and 9 Pd at 2.78 to 3.13 Å", "Pd5": "3 Al (1 at 2.52, 1 at 2.56 and 1 at 2.59 Å), 7 Pd at 2.71 to 2.86 Å and 1 Bi at 3.15 Å", "Al": "9 Pd at 2.52 to 2.82 Å", "Bi": "11 Pd at 2.68 to 3.15 Å"}, "lowest_mixture_of_other_formulas": [{"formula": "Pd13Al5", "space_group": "C2/m", "share_of_atoms": 0.654, "formation_energy_eV_per_atom": -0.714, "structure_is_by_analogy": true}, {"formula": "Pd3Bi", "space_group": "Pmma", "share_of_atoms": 0.218, "formation_energy_eV_per_atom": -0.239, "structure_is_from": "the Materials Project"}, {"formula": "Pd5Bi2", "space_group": "C2/m", "share_of_atoms": 0.127, "formation_energy_eV_per_atom": -0.256, "structure_is_from": "the Materials Project"}], "energy_above_that_mixture_meV_per_atom": 80}, "notes_on_the_results": {"notes": ["No lower state came from starting with parallel spins."]}, "run_times": {"relaxation_and_ground_state": ["The learned potential PET-MAD, first guess at the structure, which DFT may not use (11 atoms): 12 s on 4 vCPUs (Intel Xeon).", "r²SCAN single point, 2 runs (11 atoms): 24 s (54 k-points, spin-polarised) and 27 s (200 k-points, light settings) on 4 vCPUs (Intel Xeon).", "r²SCAN single point, 3 runs (11 atoms): from 12 s (200 k-points, spin-polarised, light settings) to 21 s (540 k-points) on 16 vCPUs (AMD EPYC), summing to 47 s.", "r²SCAN relaxation (11 atoms, 225 k-points, 5 steps): 15 s on 16 vCPUs (AMD EPYC).", "r²SCAN single point with band energies (11 atoms, 243 k-points, bands at 373 k-points): 30 s on 16 vCPUs (AMD EPYC).", "r²SCAN single point with density of states (11 atoms, 112 k-points, 896-point k-mesh for the density of states): 15 s on 16 vCPUs (AMD EPYC).", "r²SCAN+SOC single point with density of states (11 atoms, 112 k-points, 896-point k-mesh for the density of states): 56 s on 16 vCPUs (AMD EPYC).", "Together these used 48 vCPU-minutes."]}}